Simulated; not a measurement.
{"formula": "WMo3Se8", "space_group": "P-6m2", "property": "piezoelectric response", "method": {"name": "r²SCAN+rVV10, from the Berry phases and stresses of strained cells, the Born charges and the vibrations at Γ, at 0 K, with the response to a field in r²SCAN", "program": "dft", "known_error": "In our tests of r²SCAN on three crystals like wurtzite, d₃₃ was 2 to 20% from the measured one, and a soft crystal's coefficients, or those whose electrons' and atoms' parts largely cancel, can be much further off."}, "notes": ["The coefficients are the independent ones of one domain, in Voigt's notation, with x along a and y in the plane of a and b. e is for a held strain, and d for a free crystal.", "The values leave out spin–orbit coupling."], "caution": "Some of these results are doubtful; see the notes after them.", "structure": {"cell": {"a": 3.304, "c": 26.212}, "sites": [["W", "1a", 0, 0, 0], ["Mo", "1b", 0, 0, 0.5], ["Mo", "2h", "1/3", "2/3", 0.2502], ["Se", "2g", 0, 0, 0.187], ["Se", "2g", 0, 0, 0.3135], ["Se", "2h", "1/3", "2/3", 0.0635], ["Se", "2h", "1/3", "2/3", 0.4368]], "relaxed_in": "r²SCAN+rVV10", "starting_structure": "a calculated one from the Alexandria database"}, "values": {"largest_longitudinal_e_C_per_m2": 0.04, "largest_longitudinal_d_pC_per_N": 0.3, "largest_shear_d_pC_per_N": 0.6, "size_of_hydrostatic_d_pC_per_N": 0.0, "largest_longitudinal_g_mV_m_per_N": 2.2, "largest_thickness_coupling_k2_percent": 0.0, "largest_shear_thickness_coupling_k2_percent": 0.0, "largest_clamped_film_e31f_C_per_m2": 0.05, "largest_harvesting_figure_GPa": 0.0, "e_C_per_m2": {"e22": 0.04}, "d_pC_per_N": {"d22": 0.3}, "elastic_constants_GPa": {"C11": 190, "C12": 45.1, "C13": 11.3, "C33": 48.0, "C44": 15.8}}, "ground_state": {"method": "r²SCAN+rVV10", "program": "dft", "energy_above_hull_meV_per_atom": 0, "magnetic_order": "none"}, "notes_on_the_results": {"notes": ["The longitudinal e is largest in size along the lattice's [1 −1 0], at +0.04 C/m². Of that, +0.03 comes from the electrons with the atoms held, and +0.01 from the atoms' shifts.", "A plate's most nearly longitudinal thickness vibration has a coupling k² of under 0.1%, however the plate is cut. A shear thickness vibration's k² is under 0.1% in any cut.", "In a film that its substrate holds in the plane, the transverse coefficient e₃₁,f, which is the charge on its faces for a stretch in the plane, is up to 0.05 C/m² in size, with the film's normal along the lattice's [1 −1 0]. With that normal, e₃₁,f is −0.05 C/m² for a stretch along (x, y, z) = (0.50, 0.87, 0.00), against 0.00 for one across that. Of the −0.05, −0.04 comes from the electrons with the atoms held, and −0.01 from the atoms' shifts. The harvesting figure e₃₁,f²/ε is under 0.1 GPa.", "In size, the largest longitudinal d is 0.3 pC/N, along the lattice's [1 −1 0]. The largest voltage coefficient g of a plate with electrodes on its faces, which is d over the free crystal's permittivity, both along its normal, is 2.2 mV m/N, along the lattice's [1 −1 0]. The largest shear coefficient of any cut is 0.6 pC/N in size, with the field along a, and the shear in a plane that contains the field. The crystal isn't polar, so an equal pressure on all sides gives no polarisation.", "No total e here reaches 0.1 C/m², and two programs' values can differ by 0.02 C/m², so e and the figures that follow from it are rough.", "The lowest vibration at Γ, at 16 cm⁻¹, is too near zero to tell whether the crystal would distort.", "The remaining notes are on the crystal's structure and ground state.", "The crystal's relaxation began in space group P3m1 with 12 atoms in the primitive cell, and ended within 0.03 Å of the higher symmetry of space group P-6m2.", "At its size, the gap in r²SCAN+rVV10 is typically 20 to 40% too narrow, by our tests, and can be under half the real one."]}, "run_times": {"this_property": ["r²SCAN+rVV10 finite-difference Γ-point phonons with their ground state (12 atoms, 200 k-points): 2.3 min on 16 vCPUs (AMD EPYC).", "r²SCAN DFPT permittivity and Born charges with their ground state (12 atoms, 200 k-points, 200-point k-mesh for the density and further k-points of its own for the field's response): 31 s on 16 vCPUs (AMD EPYC).", "r²SCAN+rVV10 single point with Berry-phase polarisation, 3 runs (12 atoms, 200 k-points): 1.7 to 1.8 min each on 4 vCPUs (AMD EPYC), summing to 5.3 min.", "r²SCAN+rVV10 single point with Berry-phase polarisation, 2 runs (12 atoms, 200 k-points): 69 to 76 s each on 16 vCPUs (AMD EPYC).", "Together these used 1.7 vCPU-hours."]}}